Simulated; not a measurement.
{"material": "KTa₀.₂₅Sb₀.₇₅O₃/PbTi₀.₂₅Ge₀.₇₅O₃ on LSAT(001)", "family": "junctions of perovskite oxides", "design": {"substrate": "LSAT", "face": "001", "first": "KTa0.25Sb0.75O3", "second": "PbTi0.25Ge0.75O3"}, "junction": "KTa₀.₂₅Sb₀.₇₅O₃/PbTi₀.₂₅Ge₀.₇₅O₃ on LSAT(001)", "structure": "perovskite", "substrate": "LSAT", "face": "(001)", "method": {"program": "dft", "version": "0.2.0 for most permittivities and relaxations of superlattices", "settings": "PAW at 520 eV. Each layer is relaxed in r²SCAN as a strained bulk crystal. Its band edges are those of a dielectric-dependent hybrid, which is PBE0 with its share of exact exchange set once to the inverse of the layer's electronic permittivity in r²SCAN. r²SCAN adds the shifts from a finer k-mesh and from spin–orbit coupling. The potentials at the atoms of an r²SCAN superlattice line up the two layers, whose middles are held while the interfaces relax, and the barriers are the mean of its two interfaces'."}, "check_against_measurements": {"summary": "The barrier for holes was compared with five measured junctions (Schafranek et al., 2011; Treske et al., 2015; Baniecki et al., 2017; Kim et al., 2019; Hoffmann et al., 2026), which are too few for a verdict. Two of the five are photoemission values that their authors think 0.3 and 0.4 eV too small, and two more junctions were left out since laboratories disagree. Its mean error was 0.58 eV in a value, more than the measured values' mean size of 0.34 eV, and 0.43 eV in a change between two junctions, which beats predicting no change (0.73 eV) only through one of the five. Two barriers calculated as 1.1 eV were measured as 0.16 and 0.30 eV, and one calculated as −0.54 eV as 0.15 eV. HSE06, which hadn't been chosen beforehand, did better on the same five, with 0.37 eV in a value and 0.16 eV in a change. The barrier for electrons did worse than predicting no change, with a mean error of 1.2 eV on six junctions, whose values were derived from valence offsets and gaps, or from tunnelling fits that their authors call underestimates (Kim et al., 2017 and 2019; Cho et al., 2021). Alloys and the gaps are unchecked.", "properties": {"barrier for holes": {"bar": "missed, with too few cases, an error in a change of 0.43 eV, against a bar of 0.35 and 0.73 for predicting no change, and an error in a value of 0.58 eV, against a bar of 0.17", "least_change_taken_as_resolved": "0.75 eV"}}, "failed": {"barrier for electrons": "an error in a change of 0.83 eV, against a bar of 0.13 and 0.27 for predicting no change"}}, "warnings": "An alloy is one small ordered cell, the interfaces are undoped, and the atoms don't vibrate. Whether a layer could be grown, or would relax its strain, separate or take another structure, is untested. Each bulk layer keeps a centre of inversion, so a ferroelectric is calculated unpolarised. The superlattice's free planes can polarise. In five junctions with a titanate, barring their moves in the plane changed the r²SCAN line-up by up to 0.05 eV. Relaxed in the DFT code's r²SCAN, eleven alloys' lattice constants lay from 0.1% below to 0.8% above the interpolated ones, so an alloy's strains can be out by that much. Two B cations in equal amounts are in rock-salt order, whose gap may be far from a random alloy's. The layers share an AO plane at one interface and a BO₂ plane at the other, and the barriers are the mean of the two. Those planes leave no charge even where the cations' valences differ, so any electron gas is left out.", "definitions": "The barrier for electrons is the second layer's conduction edge less the first's, and that for holes is the first's valence edge less the second's. Of the four methods, the last is the result, and the only one that the check against measurements speaks of. The substrate only sets the lattice in the plane. Strain is positive under tension, against a lattice that in an alloy is interpolated linearly between calculated ones.", "barriers_from_the_first_layer_into_the_second_eV": {"r²SCAN": {"electrons": 0.815, "holes": -0.85}, "HSE06": {"electrons": 0.909, "holes": -1.207}, "dielectric-dependent hybrid": {"electrons": 0.596, "holes": -1.649}, "that hybrid with spin–orbit coupling": {"electrons": 0.547, "holes": -1.645}}, "calculated_alignment": "staggered (type II)", "layers": [{"material": "KTa₀.₂₅Sb₀.₇₅O₃", "is_an_ordered_model_of_an_alloy": true, "strains_along_the_cell_vectors_in_the_plane_percent": [-2.72, -2.72], "principal_strains_in_the_plane_percent": [-2.72, -2.72], "strain_along_the_growth_percent": 1.0, "mean_bonds_A": {"Ta–O": 1.96, "Sb–O": 1.957}, "mean_B_O_B_angles_degrees": {"in the plane": 175.8, "across the plane": 180.0}, "electronic_permittivity_r2scan": 4.02, "share_of_exact_exchange": 0.249, "orbitals_of_the_edges_r2scan": {"valence": {"O 2p": 0.999}, "conduction": {"O 2s": 0.207, "O 2p": 0.228, "Ta 6s": 0.029, "Ta 5d": 0.008, "Sb 5s": 0.51, "K 4s": 0.013}}, "gap_eV": {"r²SCAN": 2.138, "HSE06": 3.133, "dielectric-dependent hybrid": 3.868, "that hybrid with spin–orbit coupling": 3.871}, "structure_before_relaxing_A": {"symbols": ["O", "O", "O", "O", "O", "O", "O", "O", "O", "O", "O", "O", "Ta", "Sb", "Sb", "Sb", "K", "K", "K", "K"], "cell": [[5.463, 0.0, 0.0], [0.0, 5.463, 0.0], [0.0, 0.0, 8.074719]], "positions": [[1.229175, 1.502325, -0.201874], [3.960675, 1.229175, 0.201874], [1.502325, 4.233825, -0.201874], [4.233825, 3.960675, 0.201874], [0.273142, 0.0, 2.01868], [2.458358, 2.7315, 2.01868], [1.229175, 1.502325, 4.239233], [3.960675, 1.229175, 3.835486], [1.502325, 4.233825, 4.239233], [4.233825, 3.960675, 3.835486], [-0.273142, 0.0, 6.056039], [3.004642, 2.7315, 6.056039], [0.0, 0.0, 0.0], [2.7315, 2.7315, 0.0], [0.0, 0.0, 4.03736], [2.7315, 2.7315, 4.03736], [2.7315, 0.0, 2.01868], [0.0, 2.7315, 2.01868], [2.7315, 0.0, 6.056039], [0.0, 2.7315, 6.056039]]}, "structure_after_relaxing_A": {"symbols": ["O", "O", "O", "O", "O", "O", "O", "O", "O", "O", "O", "O", "Ta", "Sb", "Sb", "Sb", "K", "K", "K", "K"], "cell": [[5.463, 0.0, 0.0], [0.0, 5.463, 0.0], [-0.000642, 0.000895, 8.0216]], "positions": [[1.380105, 1.358952, 8.021836], [4.104919, 1.380744, -0.000114], [1.35744, 4.083151, 8.021714], [4.082254, 4.104943, -0.000236], [-0.000421, 0.000416, 2.007494], [2.731666, 2.731805, 2.011173], [1.27564, 1.456496, 4.010546], [4.006599, 1.276382, 4.011073], [1.455759, 4.187513, 4.010527], [4.186718, 4.007398, 4.011054], [5.46278, 0.000478, 6.014106], [2.730692, 2.732089, 6.010426], [0.0, -0.0, -0.0], [2.7315, 2.7315, -0.0], [-0.000321, 0.000447, 4.0108], [2.731179, 2.731947, 4.0108], [2.731329, 0.00045, 2.006285], [-0.000121, 2.732162, 2.006251], [2.731029, 0.000445, 6.015315], [-0.00052, 2.731733, 6.015349]]}}, {"material": "PbTi₀.₂₅Ge₀.₇₅O₃", "is_an_ordered_model_of_an_alloy": true, "strains_along_the_cell_vectors_in_the_plane_percent": [-0.02, -0.02], "principal_strains_in_the_plane_percent": [-0.02, -0.02], "strain_along_the_growth_percent": 0.01, "mean_bonds_A": {"Ti–O": 1.972, "Ge–O": 1.918}, "mean_B_O_B_angles_degrees": {"in the plane": 180.0, "across the plane": 180.0}, "electronic_permittivity_r2scan": 6.26, "share_of_exact_exchange": 0.16, "orbitals_of_the_edges_r2scan": {"valence": {"O 2p": 0.652, "Ge 4p": 0.01, "Pb 6s": 0.334}, "conduction": {"O 2s": 0.147, "O 2p": 0.2, "Ti 4s": 0.017, "Ti 3d": 0.028, "Ge 4s": 0.573, "Pb 6s": 0.007, "Pb 6p": 0.024}}, "gap_eV": {"r²SCAN": 2.102, "HSE06": 2.835, "dielectric-dependent hybrid": 2.815, "that hybrid with spin–orbit coupling": 2.773}, "structure_before_relaxing_A": {"symbols": ["O", "O", "O", "O", "O", "O", "O", "O", "O", "O", "O", "O", "Ti", "Ge", "Ge", "Ge", "Pb", "Pb", "Pb", "Pb"], "cell": [[5.463, 0.0, 0.0], [0.0, 5.463, 0.0], [0.0, 0.0, 7.728849]], "positions": [[1.229175, 1.502325, -0.193203], [3.960675, 1.229175, 0.193203], [1.502325, 4.233825, -0.193203], [4.233825, 3.960675, 0.193203], [0.273176, 0.0, 1.932212], [2.458324, 2.7315, 1.932212], [1.229175, 1.502325, 4.057627], [3.960675, 1.229175, 3.671222], [1.502325, 4.233825, 4.057627], [4.233825, 3.960675, 3.671222], [-0.273176, 0.0, 5.796637], [3.004676, 2.7315, 5.796637], [0.0, 0.0, 0.0], [2.7315, 2.7315, 0.0], [0.0, 0.0, 3.864424], [2.7315, 2.7315, 3.864424], [2.7315, 0.0, 1.932212], [0.0, 2.7315, 1.932212], [2.7315, 0.0, 5.796637], [0.0, 2.7315, 5.796637]]}, "structure_after_relaxing_A": {"symbols": ["O", "O", "O", "O", "O", "O", "O", "O", "O", "O", "O", "O", "Ti", "Ge", "Ge", "Ge", "Pb", "Pb", "Pb", "Pb"], "cell": [[5.463, 0.0, 0.0], [0.0, 5.463, 0.0], [1.2e-05, 4.2e-05, 7.728539]], "positions": [[1.391298, 1.391, 7.728407], [4.072026, 1.391269, 0.000151], [1.390986, 4.071773, 7.728388], [4.071714, 4.072042, 0.000132], [0.000234, 2e-05, 1.982268], [2.731156, 2.731523, 1.95809], [1.366528, 1.368177, 3.864475], [4.094831, 1.366529, 3.864054], [1.368181, 4.096513, 3.864485], [4.096484, 4.094865, 3.864064], [5.462778, 2.2e-05, 5.746271], [2.731856, 2.731519, 5.770449], [-0.0, -0.0, -0.0], [2.7315, 2.7315, -0.0], [6e-06, 2.1e-05, 3.864269], [2.731506, 2.731521, 3.864269], [2.731542, 6e-06, 1.962536], [0.000121, 2.731512, 1.96254], [2.73147, 3.6e-05, 5.766003], [-0.000109, 2.73153, 5.765999]]}}], "superlattice": {"thicknesses_A": {"KTa₀.₂₅Sb₀.₇₅O₃": 22.1, "PbTi₀.₂₅Ge₀.₇₅O₃": 25.1}, "atoms_held": [1, 3, 6, 8, 11, 14, 17, 20, 23, 26, 29, 31, 34, 36, 39, 42, 45, 48, 51, 53, 56, 59, 63, 66, 70, 73, 76, 79, 82, 85, 89, 92, 95, 98, 102, 105, 108, 111, 115, 118], "structure_before_relaxing_A": {"symbols": ["O", "O", "O", "O", "O", "O", "O", "O", "O", "O", "O", "O", "O", "O", "O", "O", "O", "O", "O", "O", "O", "O", "O", "O", "O", "O", "O", "O", "O", "O", "O", "O", "O", "Ta", "Ta", "Ta", "Sb", "Sb", "Sb", "Sb", "Sb", "Sb", "Sb", "Sb", "K", "K", "K", "K", "K", "K", "K", "K", "K", "K", "K", "O", "O", "O", "O", "O", "O", "O", "O", "O", "O", "O", "O", "O", "O", "O", "O", "O", "O", "O", "O", "O", "O", "O", "O", "O", "O", "O", "O", "O", "O", "O", "O", "O", "O", "O", "O", "O", "O", "O", "Ti", "Ti", "Ti", "Ge", "Ge", "Ge", "Ge", "Ge", "Ge", "Ge", "Ge", "Ge", "Ge", "Pb", "Pb", "Pb", "Pb", "Pb", "Pb", "Pb", "Pb", "Pb", "Pb", "Pb", "Pb", "Pb"], "cell": [[5.463, 0.0, 0.0], [0.0, 5.463, 0.0], [-0.001726, 0.002598, 47.177152]], "positions": [[1.380747, 1.358057, 0.000236], [1.380105, 1.358952, 8.021836], [1.379463, 1.359847, 16.043436], [4.104277, 1.381639, 8.021486], [4.103635, 1.382534, 16.043086], [1.358082, 4.082256, 0.000114], [1.35744, 4.083151, 8.021714], [1.356798, 4.084046, 16.043314], [4.081612, 4.105838, 8.021364], [4.08097, 4.106733, 16.042964], [5.462579, 0.000416, 2.007494], [5.461937, 0.001311, 10.029094], [5.461295, 0.002206, 18.050694], [2.731666, 2.731805, 2.011173], [2.731024, 2.7327, 10.032773], [2.730382, 2.733595, 18.054373], [1.27564, 1.456496, 4.010546], [1.274998, 1.457391, 12.032146], [1.274356, 1.458286, 20.053746], [4.006599, 1.276382, 4.011073], [4.005957, 1.277277, 12.032673], [4.005315, 1.278172, 20.054273], [1.455759, 4.187513, 4.010527], [1.455117, 4.188408, 12.032127], [1.454475, 4.189303, 20.053727], [4.186718, 4.007398, 4.011054], [4.186076, 4.008293, 12.032654], [4.185434, 4.009188, 20.054254], [-0.00022, 0.000478, 6.014106], [5.462138, 0.001373, 14.035706], [2.730692, 2.732089, 6.010426], [2.73005, 2.732984, 14.032026], [2.729408, 2.733879, 22.053626], [-0.0, 0.0, 0.0], [5.462358, 0.000895, 8.0216], [5.461716, 0.00179, 16.0432], [2.730858, 2.732395, 8.0216], [2.730216, 2.73329, 16.0432], [5.462679, 0.000447, 4.0108], [5.462037, 0.001342, 12.0324], [5.461395, 0.002237, 20.054], [2.731179, 2.731947, 4.0108], [2.730537, 2.732842, 12.0324], [2.729895, 2.733737, 20.054], [2.731329, 0.00045, 2.006285], [2.730687, 0.001345, 10.027885], [2.730045, 0.00224, 18.049485], [5.462879, 2.732162, 2.006251], [5.462237, 2.733057, 10.027851], [5.461595, 2.733952, 18.049451], [2.731029, 0.000445, 6.015315], [2.730387, 0.00134, 14.036915], [5.46248, 2.731733, 6.015349], [5.461838, 2.732628, 14.036949], [5.461196, 2.733523, 22.058549], [1.389523, 1.39343, 23.991403], [1.389535, 1.393472, 31.719942], [1.389547, 1.393514, 39.448481], [4.070264, 1.393741, 23.991686], [4.070276, 1.393783, 31.720225], [4.070288, 1.393825, 39.448764], [4.072026, 1.391269, 0.000151], [1.389211, 4.074203, 23.991384], [1.389224, 4.074245, 31.719923], [1.389235, 4.074287, 39.448462], [4.069952, 4.074514, 23.991667], [4.069964, 4.074556, 31.720206], [4.069976, 4.074598, 39.448745], [4.071714, 4.072042, 0.000132], [5.461472, 0.002492, 25.973803], [5.461484, 0.002534, 33.702342], [-0.001504, 0.002576, 41.430881], [2.729394, 2.733995, 25.949625], [2.729406, 2.734037, 33.678164], [2.729418, 2.734079, 41.406703], [1.364766, 1.370649, 27.85601], [1.364778, 1.370691, 35.584549], [1.364789, 1.370733, 43.313088], [4.093068, 1.369001, 27.855589], [4.09308, 1.369043, 35.584128], [4.093092, 1.369085, 43.312667], [1.366418, 4.098985, 27.85602], [1.36643, 4.099027, 35.584559], [1.366442, 4.099069, 43.313098], [4.094721, 4.097337, 27.855599], [4.094733, 4.097379, 35.584138], [4.094745, 4.097421, 43.312677], [5.461004, 0.002452, 22.009267], [5.461016, 0.002494, 29.737806], [5.461028, 0.002536, 37.466345], [5.46104, 0.002578, 45.194884], [2.730094, 2.733991, 29.761984], [2.730106, 2.734033, 37.490523], [2.730118, 2.734075, 45.219062], [5.461238, 0.002472, 23.991535], [5.46125, 0.002514, 31.720074], [5.461262, 0.002556, 39.448613], [2.729738, 2.733972, 23.991535], [2.72975, 2.734014, 31.720074], [2.729762, 2.734056, 39.448613], [2.7315, 2.7315, 0.0], [5.461244, 0.002493, 27.855804], [5.461256, 0.002535, 35.584343], [5.461268, 0.002577, 43.312882], [2.729744, 2.733993, 27.855804], [2.729756, 2.734035, 35.584343], [2.729768, 2.734077, 43.312882], [2.72978, 0.002478, 25.954071], [2.729792, 0.00252, 33.68261], [2.729804, 0.002562, 41.411149], [5.461358, 2.733984, 25.954075], [5.46137, 2.734026, 33.682614], [5.461383, 2.734068, 41.411153], [2.729695, 0.002466, 22.028999], [2.729708, 0.002508, 29.757538], [2.72972, 0.00255, 37.486077], [2.729731, 0.002592, 45.214616], [5.461128, 2.734002, 29.757534], [5.461141, 2.734044, 37.486073], [5.461153, 2.734086, 45.214612]]}, "structure_after_relaxing_A": {"symbols": ["O", "O", "O", "O", "O", "O", "O", "O", "O", "O", "O", "O", "O", "O", "O", "O", "O", "O", "O", "O", "O", "O", "O", "O", "O", "O", "O", "O", "O", "O", "O", "O", "O", "Ta", "Ta", "Ta", "Sb", "Sb", "Sb", "Sb", "Sb", "Sb", "Sb", "Sb", "K", "K", "K", "K", "K", "K", "K", "K", "K", "K", "K", "O", "O", "O", "O", "O", "O", "O", "O", "O", "O", "O", "O", "O", "O", "O", "O", "O", "O", "O", "O", "O", "O", "O", "O", "O", "O", "O", "O", "O", "O", "O", "O", "O", "O", "O", "O", "O", "O", "O", "Ti", "Ti", "Ti", "Ge", "Ge", "Ge", "Ge", "Ge", "Ge", "Ge", "Ge", "Ge", "Ge", "Pb", "Pb", "Pb", "Pb", "Pb", "Pb", "Pb", "Pb", "Pb", "Pb", "Pb", "Pb", "Pb"], "cell": [[5.463, 0.0, 0.0], [0.0, 5.463, 0.0], [-0.001726, 0.002598, 47.177152]], "positions": [[1.398137, 1.395604, 0.000745], [1.380105, 1.358952, 8.021836], [1.379019, 1.359815, 16.037995], [4.104277, 1.381639, 8.021486], [4.103437, 1.381563, 16.038499], [1.393947, 4.063543, 0.000526], [1.35744, 4.083151, 8.021714], [1.357179, 4.084015, 16.038706], [4.081612, 4.105838, 8.021364], [4.081822, 4.105623, 16.038081], [5.462566, 0.000176, 2.027018], [5.461937, 0.001311, 10.029094], [5.462, 0.001408, 18.042639], [2.730584, 2.73198, 1.998996], [2.731024, 2.7327, 10.032773], [2.73036, 2.732824, 18.049384], [1.265207, 1.462339, 4.011556], [1.274998, 1.457391, 12.032146], [1.20968, 1.52278, 20.039378], [4.000887, 1.266138, 4.0118], [4.005957, 1.277277, 12.032673], [3.929579, 1.201736, 20.055235], [1.461499, 4.198131, 4.011608], [1.455117, 4.188408, 12.032127], [1.530539, 4.264649, 20.055419], [4.197108, 4.001798, 4.011804], [4.186076, 4.008293, 12.032654], [4.250572, 3.943566, 20.039547], [-0.000252, 0.000737, 6.023865], [5.462138, 0.001373, 14.035706], [2.730766, 2.732265, 6.004451], [2.73005, 2.732984, 14.032026], [2.730141, 2.732882, 22.044019], [0.000683, 0.000315, 0.084121], [5.462358, 0.000895, 8.0216], [5.461881, 0.0013, 16.033954], [2.730858, 2.732395, 8.0216], [2.730332, 2.7328, 16.039381], [5.462633, 0.000613, 4.035988], [5.462037, 0.001342, 12.0324], [5.461664, 0.001643, 20.038465], [2.73117, 2.732058, 3.987173], [2.730537, 2.732842, 12.0324], [2.730166, 2.733165, 20.052035], [2.731322, 5.1e-05, 1.989294], [2.730687, 0.001345, 10.027885], [2.730299, 0.00139, 18.024106], [5.463358, 2.732108, 1.989332], [5.462237, 2.733057, 10.027851], [5.461861, 2.732759, 18.024484], [2.730899, 0.000741, 6.01506], [2.730387, 0.00134, 14.036915], [5.46264, 2.732356, 6.01505], [5.461838, 2.732628, 14.036949], [5.461664, 2.733206, 22.12946], [1.413354, 1.371064, 24.024045], [1.389535, 1.393472, 31.719942], [1.389928, 1.394556, 39.450143], [4.057056, 1.380721, 24.025025], [4.070276, 1.393783, 31.720225], [4.06908, 1.394731, 39.449964], [4.066328, 1.398708, 0.000246], [1.403106, 4.085979, 24.024958], [1.389224, 4.074245, 31.719923], [1.389491, 4.073271, 39.450622], [4.047189, 4.095182, 24.024176], [4.069964, 4.074556, 31.720206], [4.06846, 4.074137, 39.450392], [4.062985, 4.067997, 4.4e-05], [5.461145, 0.002435, 25.991437], [5.461484, 0.002534, 33.702342], [-0.002848, 0.003552, 41.420372], [2.729738, 2.733453, 25.972967], [2.729406, 2.734037, 33.678164], [2.729692, 2.733653, 41.415408], [1.360294, 1.373838, 27.873316], [1.364778, 1.370691, 35.584549], [1.358066, 1.365097, 43.311336], [4.095502, 1.371392, 27.873429], [4.09308, 1.369043, 35.584128], [4.098462, 1.364323, 43.312232], [1.362653, 4.096938, 27.873412], [1.36643, 4.099027, 35.584559], [1.358725, 4.104769, 43.310734], [4.096962, 4.095645, 27.873202], [4.094733, 4.097379, 35.584138], [4.098616, 4.10481, 43.311575], [5.46151, 0.001773, 22.024725], [5.461108, 0.002438, 29.748537], [5.461028, 0.002536, 37.466345], [5.459242, 0.002255, 45.201617], [2.729747, 2.733925, 29.770991], [2.730106, 2.734033, 37.490523], [2.72858, 2.734041, 45.20883], [5.461559, 0.00195, 24.011544], [5.46125, 0.002514, 31.720074], [5.460333, 0.003082, 39.447288], [2.73013, 2.733304, 24.019297], [2.72975, 2.734014, 31.720074], [2.729264, 2.734073, 39.448648], [2.731755, 2.732005, 0.108384], [5.460549, 0.002843, 27.869118], [5.461256, 0.002535, 35.584343], [5.461051, 0.003479, 43.30204], [2.729062, 2.734346, 27.870629], [2.729756, 2.734035, 35.584343], [2.728629, 2.734858, 43.327844], [2.729936, 0.002201, 25.983821], [2.729792, 0.00252, 33.68261], [2.72971, 0.002845, 41.404219], [5.46134, 2.733593, 25.969307], [5.46137, 2.734026, 33.682614], [5.460674, 2.734213, 41.404235], [2.730237, 0.001754, 22.244252], [2.729759, 0.002616, 29.769408], [2.72972, 0.00255, 37.486077], [2.731356, 0.003766, 45.190972], [5.46109, 2.733887, 29.762373], [5.461141, 2.734044, 37.486073], [5.460383, 2.735243, 45.190936]]}}, "run_times": ["r²SCAN relaxation of a strained layer in the DFT code, 4 runs (20 atoms): 35 to 58 s each on 16 vCPUs (AMD EPYC, Intel Xeon).", "r²SCAN bands and permittivity of a strained layer in the DFT code, 2 runs (20 atoms): 190 to 306 s each on 16 vCPUs (Intel Xeon).", "r²SCAN, HSE06, dielectric-dependent hybrid and spin–orbit levels of a strained layer in the DFT code, 2 runs (20 atoms): 133 to 177 s each on 16 vCPUs (AMD EPYC, Intel Xeon).", "r²SCAN relaxation of the superlattice (120 atoms): 310 s on 16 vCPUs (Intel Xeon)."]}